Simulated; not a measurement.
{"formula": "C4H10N2O2", "space_group": "Pnma", "property": "orbital make-up of the electronic states", "method": {"name": "r²SCAN+rVV10, with Löwdin's projections of the states", "program": "our DFT code", "known_error": "In our tests on 61 crystals, our DFT code and VASP agreed within 0.05 eV on a centre and 1 point on a share nine times in ten, but another choice of orbitals often changes a share by 10 to 60% of itself, and typically moves a centre by 0.1 eV, or by 0.3 for an early metal's d and 0.7 for a metal's p."}, "notes": ["Our DFT code projects the states on free atoms' orbitals, made orthogonal by Löwdin's method, and our own script averages over energy, so counts and shares are approximate.", "A shell's centre is the mean energy of the middle 80% of its filled states, over all its element's atoms, and its marks are the means around their 10% and 90% points. Its count includes its share of the bonds, so a formally empty shell has one too.", "What a shell has below the lowest energy that is counted, as in the 2s bands of N, O and F, is left out, so its count can be short.", "Energies are from the valence-band top, and states are counted down to −12 eV. A shell may have gaps between its marks, so its centre is a mean and needn't be a level. Weight in a distant band can pull a mark far out, and the centre too.", "The shares of the highest filled and the lowest empty state are means over any states that are degenerate with them. Those within 0.3 eV can differ, since a flatter band nearby can outweigh that state.", "The rest of the states lies in shells that aren't named, such as most elements' outer s, or in no orbital, as between the atoms.", "The remaining notes are on the crystal's structure and ground state.", "In a crystal of molecules, the gap in r²SCAN+rVV10 was typically 35 to 45% narrower than by G₀W₀ in our tests."], "caution": "The crystal's structure or ground state is in some doubt; see the notes after the results.", "structure": {"cell": {"a": 9.115, "b": 9.252, "c": 7.848}, "sites": [["C", "4c", 0.0529, 0.25, 0.1078], ["C", "4c", 0.1367, 0.25, 0.274], ["C", "4c", 0.3165, 0.25, 0.745], ["C", "4c", 0.3924, 0.25, 0.9131], ["H", "4c", 0.4357, 0.25, 0.362], ["H", "4c", 0.5106, 0.25, 0.8906], ["H", "8d", 0.0753, 0.1531, 0.033], ["H", "8d", 0.1335, 0.6532, 0.4861], ["H", "8d", 0.1895, 0.5302, 0.2315], ["H", "8d", 0.2582, 0.6257, 0.0498], ["O", "8d", 0.1677, 0.1299, 0.3413], ["N", "8d", 0.2143, 0.6261, 0.1711]], "relaxed_in": "r²SCAN+rVV10", "starting_structure": "a measured one from the Crystallography Open Database"}, "values": {"filled_shells": {"C 2p": {"electrons_per_atom": 2.5, "centre_eV": -4.66, "lower_mark_eV": -7.1, "upper_mark_eV": -2.8}, "H 1s": {"electrons_per_atom": 0.6, "centre_eV": -5.4, "lower_mark_eV": -8.9, "upper_mark_eV": -3.1}, "O 2p": {"electrons_per_atom": 4.7, "centre_eV": -2.37, "lower_mark_eV": -6.5, "upper_mark_eV": -0.2}, "N 2p": {"electrons_per_atom": 4.1, "centre_eV": -4.95, "lower_mark_eV": -9.1, "upper_mark_eV": -0.6}}, "shares_within_0.3_eV_of_the_valence_band_top_percent": {"O 2p": 82, "N 2p": 9, "C 2p": 5, "H 1s": 2, "the rest": 2}, "shares_within_0.3_eV_of_the_conduction_band_bottom_percent": {"C 2p": 44, "N 2p": 30, "H 1s": 13, "O 2p": 2, "the rest": 12}, "shares_of_the_highest_filled_state_percent": {"O 2p": 86, "N 2p": 10, "H 1s": 2, "C 2p": 1, "the rest": 1}, "shares_of_the_lowest_empty_state_percent": {"C 2p": 45, "N 2p": 27, "H 1s": 11, "O 2p": 3, "the rest": 14}}, "ground_state": {"method": "r²SCAN+rVV10", "program": "our DFT code", "energy_above_hull_meV_per_atom": 68, "magnetic_order": "none"}, "notes_on_the_results": {"notes": ["The remaining notes are on the crystal's structure and ground state.", "Its volume ends 8% smaller and its cell's a ends 9% shorter than in the measured structure from which it began. The calculation leaves out thermal and zero-point expansion.", "Another structure of this formula, a measured one (COD 9007523) in space group R3c, made of separate C₂H₅ON molecules, lies 7 meV per atom below the crystal."]}, "run_times": {"this_property": ["Our DFT code, r²SCAN+rVV10 single point with density of states (72 atoms, 36 k-points, 252-point k-mesh for the density of states): 84 s on 16 vCPUs (Intel Xeon)."]}}